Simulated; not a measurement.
{"formula": "Ta2O5", "space_group": "Cmcm", "property": "large polarons", "method": {"name": "r²SCAN, by Fröhlich's model and Feynman's solution of it, from the band masses, the Born charges and the vibrations at Γ", "program": "dft", "known_error": "In our tests on six simple semiconductors and halides, the electrons' coupling lay within 20% of the value that follows from measurements in five (listed by Devreese, arXiv:cond-mat/0004497) and was half of it in CuCl (whose measured phonon we took from memory), and holes, edges of d or f bands and compounds of Pb, Bi or Po weren't tested."}, "notes": ["Spin–orbit coupling is left out. Where an edge is made of the levels of Ta, other than s levels, it can change that carrier's mass severalfold, and the other values change with the mass.", "Masses are in electron masses, at the polar phonons' energy from each band edge, and α is the Fröhlich coupling. The model leaves out short-range forces, which can trap a carrier whatever its α.", "Here k is in the reciprocal vectors of the cell that is given.", "The remaining notes are on the crystal's structure and ground state.", "In a wide-gap oxide of Ti, V, Nb, Ta, Mo or W, the gap in r²SCAN is typically 0 to 15% below the measured edge of absorption, by our tests."], "caution": "The crystal's structure or ground state is in some doubt; see the notes after the results.", "structure": {"cell": {"a": 3.805, "b": 10.021, "c": 10.308}, "sites": [["Ta", "8f", 0, 0.1319, 0.0731], ["O", "4c", 0, 0.1904, 0.25], ["O", "8f", 0, 0.0465, 0.6108], ["O", "8f", 0, 0.3206, 0.5438]], "relaxed_in": "r²SCAN", "starting_structure": "a calculated one from the Alexandria database"}, "values": {"electron_frohlich_coupling": 2.76, "electron_polaron_binding_meV": 232, "electron_polaron_mass_m_e": 2.5, "hole_frohlich_coupling": 3.4, "hole_polaron_binding_meV": 291, "hole_polaron_mass_m_e": null, "mean_longitudinal_polar_phonon_meV": 82}, "ground_state": {"method": "r²SCAN", "program": "dft", "energy_above_hull_meV_per_atom": 79, "magnetic_order": "none"}, "notes_on_the_results": {"notes": ["ε∞ is 4.09 and ε₀ is 14.8, and 1/ε∞ − 1/ε₀, as a mean over directions, is 0.177. The longitudinal polar modes that screen most lie between 46 and 113 meV.", "Electrons, at the zone-boundary point k = (0, 1, 0): the conductivity mass is 1.2, and α uses ⟨√m⟩² = 1.4. Summed over the polar modes, α is 2.76, and with a mean phonon of 81 meV the length √(ħ/2mω) is 5.8 Å. That is only a few atomic spacings, so the model's values are rough, and the carrier may well trap itself and hop. The polaron is bound by 232 meV, and its mass is 2.5. With the band's anisotropy, the coupling adds to the polaron's mass, to first order, as α = 3.71 would in a round band. By direction and band, the masses run from about 0.44 to 4.4 or more, so one mass stands for them only roughly.", "Holes, at Γ: the conductivity mass is 1.8, and α uses ⟨√m⟩² = 2.2. Summed over the polar modes, α is 3.40, and with a mean phonon of 82 meV the length √(ħ/2mω) is 4.6 Å. The polaron is bound by 291 meV, and its mass is 5.3. With the band's anisotropy, the coupling adds to the polaron's mass, to first order, as α = 4.96 would in a round band. By direction and band, the masses run from about 0.56 to 7.4 or more, so one mass stands for them only roughly. So heavy a carrier, with so short a length, may really be a small polaron, which this model doesn't describe. The band is no ellipsoid, and by a rough estimate its warping could change the polaron's mass by over a fifth. So the polaron's mass counts as no value. By another interpolation of the bands, summed over the whole zone with any other valleys, the conductivity mass is about 2.1 instead.", "Each band within 0.12 eV of an edge is calculated out to 0.4 Å⁻¹ from it, and interpolated smoothly between the calculated directions. The conductivity mass is from the carriers' mean squared speed in those bands, by Boltzmann's weights. Their kT is set to two fifths of the phonons' energy, so that a parabolic band's current would be carried at that energy.", "For the coupling and the range of masses, a band is taken as a parabola in each direction, which understates α and the polaron's mass where it flattens further out. Where it doesn't reach the phonons' energy, the parabola is fitted where it comes nearest to that, and is rough. In the coupling, a split-off band counts by its Boltzmann factor at 300 K, or is left out if it's over 0.04 eV away and flat in some direction. A polaron's mass is the conductivity mass times the factor that Feynman's whole solution gives for the ellipsoid that best fits its band.", "The remaining notes are on the crystal's structure and ground state.", "The crystal lies 79 meV per atom above another structure of this formula, one built by analogy with a form of Nb₂O₅, in space group C2/c.", "Another structure of this formula, one from the Materials Project in space group C2/m, lies 65 meV per atom below the crystal."]}, "run_times": {"this_property": ["r²SCAN DFPT Γ-point phonons, permittivity and Born charges with their ground state (14 atoms, 48 k-points, further k-points of its own for the field's response): 31 s on 16 vCPUs (AMD EPYC).", "r²SCAN single point with band energies, 2 runs (14 atoms, 48 k-points, bands at 56 k-points): 13 s each on 4 vCPUs (AMD EPYC).", "r²SCAN single point with band energies (14 atoms, 48 k-points, bands at 169 k-points): 51 s on 4 vCPUs (Intel Xeon).", "Together these used 13 vCPU-minutes."]}}